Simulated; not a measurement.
{"formula": "Y2Fe2Al2C", "space_group": "C2/m", "property": "orbital make-up of the electronic states", "method": {"name": "r²SCAN, with Löwdin's projections of the states", "program": "our DFT code", "known_error": "In our tests on 61 crystals, our DFT code and VASP agreed within 0.05 eV on a centre and 1 point on a share nine times in ten, but another choice of orbitals often changes a share by 10 to 60% of itself, and typically moves a centre by 0.1 eV, or by 0.3 for an early metal's d and 0.7 for a metal's p."}, "notes": ["Our DFT code projects the states on free atoms' orbitals, made orthogonal by Löwdin's method, and our own script averages over energy, so counts and shares are approximate.", "A shell's centre is the mean energy of the middle 80% of its filled states, over all its element's atoms, and its marks are the means around their 10% and 90% points. Its count includes its share of the bonds, so a formally empty shell has one too.", "Energies are from the Fermi level, and states are counted down to −12 eV, or −17 for Y 4d, Al 3p and C 2p. A shell may have gaps between its marks, so its centre is a mean and needn't be a level. Weight in a distant band can pull a mark far out, and the centre too.", "Densities of states are of both spins, and are converged to about 5%, except beside narrow peaks and in dips. Those at the Fermi level are averaged over about 0.1 eV, so beside a steep edge they take in its tail.", "The rest of the states lies in shells that aren't named, such as most elements' outer s, or in no orbital, as between the atoms. Most metals' empty p shells aren't projected on, so their neighbours' counts and shares take in part of that weight.", "The d shell of Y is wide enough to take in part of the neighbours' states, so its weight in the filled states and at the Fermi level can be too high.", "The remaining notes are on the crystal's structure and ground state.", "r²SCAN puts the magnetic metals Cr, Fe and Co too low in energy beside many of their compounds, so one that has been made can seem unstable, most of all where that element is among its competing phases.", "r²SCAN can give a metal moments that are too large, or that the real one lacks, and can choose the wrong order."], "caution": "The crystal's structure or ground state is in some doubt; see the notes after the results.", "values": {"filled_shells": {"Y 4d": {"electrons_per_atom": 2.1, "centre_eV": -2.31, "lower_mark_eV": null, "upper_mark_eV": -0.4}, "Fe 3d": {"electrons_per_atom": 6.7, "centre_eV": -2.58, "lower_mark_eV": -4.3, "upper_mark_eV": -0.8}, "Al 3p": {"electrons_per_atom": 2.4, "centre_eV": -2.27, "lower_mark_eV": -5.3, "upper_mark_eV": -0.6}, "C 2p": {"electrons_per_atom": 3.4, "centre_eV": -3.23, "lower_mark_eV": -4.7, "upper_mark_eV": -1.2}}, "states_at_the_fermi_level_per_eV_per_atom": 0.41, "mean_states_per_eV_per_atom_in_ranges_from_the_fermi_level": {"−1.5 to 0 eV": 0.74, "−0.3 to 0 eV": 0.56, "0 to 0.3 eV": 0.46, "0 to 1.5 eV": 0.56}, "shares_at_the_fermi_level_percent": {"Fe 3d": 36, "Y 4d": 32, "Al 3p": 20, "C 2p": 4, "the rest": 8}, "states_at_the_fermi_level_per_eV_per_atom_of_its_element": {"Y 4d": 0.46, "Fe 3d": 0.52, "Al 3p": 0.29, "C 2p": 0.12}}, "structure": {"cell": {"a": 12.335, "b": 3.615, "c": 7.455, "beta": 133.16}, "sites": [["Y", "4i", 0.4347, 0, 0.1428], ["Fe", "4i", 0.1908, 0, 0.3192], ["Al", "4i", 0.1421, 0, 0.6072], ["C", "2a", 0, 0, 0]], "relaxed_in": "r²SCAN", "starting_structure": "a calculated one, made by putting other elements into a structure from the Materials Project or the Crystallography Open Database and relaxing it with the learned potential PET-OMat"}, "ground_state": {"method": "r²SCAN", "program": "our DFT code", "energy_above_hull_meV_per_atom": 73, "magnetic_order": "antiferromagnetic"}, "notes_on_the_results": {"notes": ["Part of Y 4d lies far down, among the s bands, which pull its lower mark down to −6.8 eV, so that isn't given as a value.", "Within 1.5 eV of the Fermi level the density of states, per eV and atom and averaged over about 0.1 eV, is highest (0.98) at −1.20 eV. Within 1.5 eV of the Fermi level it is lowest (0.41) at the Fermi level.", "The remaining notes are on the crystal's structure and ground state.", "The crystal's relaxation moved far from the starting structure."]}, "run_times": {"this_property": ["Our DFT code, r²SCAN single point with density of states (14 atoms, 200 k-points, 1,296-point k-mesh for the density of states, spin-polarised): 2.2 min on 16 vCPUs (AMD EPYC)."]}}